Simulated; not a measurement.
{"formula": "CaEu2AsBr3", "space_group": "P4/mmm", "property": "orbital make-up of the electronic states", "method": {"name": "r²SCAN+rVV10, with Löwdin's projections of the states", "program": "our DFT code", "known_error": "In our tests on 61 crystals, our DFT code and VASP agreed within 0.05 eV on a centre and 1 point on a share nine times in ten, but another choice of orbitals often changes a share by 10 to 60% of itself, and typically moves a centre by 0.1 eV, or by 0.3 for an early metal's d and 0.7 for a metal's p."}, "notes": ["Our DFT code projects the states on free atoms' orbitals, made orthogonal by Löwdin's method, and our own script averages over energy, so counts and shares are approximate.", "A shell's centre is the mean energy of the middle 80% of its filled states, over all its element's atoms, and its marks are the means around their 10% and 90% points. Its count includes its share of the bonds, so a formally empty shell has one too.", "Energies are from the Fermi level, and states are counted down to −12 eV, or −17 for Eu 5d, As 4s, As 4p and Br 4p. A shell may have gaps between its marks, so its centre is a mean and needn't be a level. Weight in a distant band can pull a mark far out, and the centre too.", "Densities of states are of both spins, and are converged to about 5%, except beside narrow peaks and in dips. Those at the Fermi level are averaged over about 0.1 eV, so beside a steep edge they take in its tail.", "The rest of the states lies in shells that aren't named, such as most elements' outer s, or in no orbital, as between the atoms. Most metals' empty p shells aren't projected on, so their neighbours' counts and shares take in part of that weight.", "The empty d shell of Ca is projected on for the shares, and not for the counts.", "The d shells of Ca and Eu are wide enough to take in part of the neighbours' states, so their weight in the filled states and at the Fermi level can be too high.", "These states are calculated without spin–orbit coupling, which would split Br 4p and Eu 4f.", "The remaining notes are on the crystal's structure and ground state.", "r²SCAN can make the volume of a compound of divalent Eu 5% too small."], "caution": "The crystal's structure or ground state is in some doubt; see the notes after the results.", "structure": {"cell": {"a": 6.041, "c": 6.001}, "sites": [["Ca", "1a", 0, 0, 0], ["Eu", "2e", 0, 0.5, 0.5], ["As", "1b", 0, 0, 0.5], ["Br", "1d", 0.5, 0.5, 0.5], ["Br", "2f", 0, 0.5, 0]], "relaxed_in": "r²SCAN+rVV10", "starting_structure": "a calculated one from the Open Quantum Materials Database"}, "values": {"filled_shells": {"Eu 5d": {"electrons_per_atom": 1.3, "centre_eV": -4.25, "lower_mark_eV": null, "upper_mark_eV": -1.5}, "Eu 4f": {"electrons_per_atom": 6.9, "centre_eV": -0.34, "lower_mark_eV": -0.4, "upper_mark_eV": -0.3}, "As 4s": {"electrons_per_atom": 1.5, "centre_eV": -10.44, "lower_mark_eV": -10.6, "upper_mark_eV": -10.1}, "As 4p": {"electrons_per_atom": 4.3, "centre_eV": -2.36, "lower_mark_eV": -2.8, "upper_mark_eV": -1.7}, "Br 4p": {"electrons_per_atom": 5.4, "centre_eV": -5.48, "lower_mark_eV": -6.2, "upper_mark_eV": -4.6}}, "states_at_the_fermi_level_per_eV_per_atom": 0.053, "mean_states_per_eV_per_atom_in_ranges_from_the_fermi_level": {"−1.5 to 0 eV": 1.34, "−0.3 to 0 eV": 1.7, "0 to 0.3 eV": 0.04, "0 to 1.5 eV": 0.2}, "shares_at_the_fermi_level_percent": {"Eu 4f": 77, "Eu 5d": 11, "As 4p": 6, "Ca 3d": 4, "Br 4p": 1, "the rest": 1}, "states_at_the_fermi_level_per_eV_per_atom_of_its_element": {"Ca 3d": 0.015, "Eu 5d": 0.02, "Eu 4f": 0.14, "As 4s": 0.0, "As 4p": 0.023, "Br 4p": 0.002}}, "ground_state": {"method": "r²SCAN+rVV10", "program": "our DFT code", "energy_above_hull_meV_per_atom": 17, "magnetic_order": "ferromagnetic", "kind_of_order_is_decided_in_this_method": false}, "notes_on_the_results": {"notes": ["Part of Eu 5d lies far down, among the s bands, which pull its lower mark down to −8.3 eV, so that isn't given as a value.", "Within 1.5 eV of the Fermi level the density of states, per eV and atom and averaged over about 0.1 eV, is highest (9.14) at −0.35 eV. It stays above half of that from −0.42 to −0.23 eV. Unaveraged, it is under 0.002, as in a gap or a very light band, from about −1.17 to −0.47 eV.", "The remaining notes are on the crystal's structure and ground state.", "The magnetic order is undecided, since the lowest states are too close to rank with confidence.", "r²SCAN puts europium's filled 4f states too high, which often closes a gap, and then makes its magnetic order unreliable. In that functional the crystal's electrons nearly fill whole bands, so the real one may well be a semiconductor.", "r²SCAN+rVV10 can choose the wrong magnetic order in a metal."]}, "run_times": {"this_property": ["Our DFT code, r²SCAN+rVV10 single point with density of states, 2 runs (7 atoms, 6×6×6 k-mesh, 11×11×11 k-mesh for the density of states, spin-polarised): 34 to 39 s each on 16 vCPUs (Intel Xeon).", "Of these, the runs added for the analysis of the shells (methods run: r²SCAN+rVV10) used 10 vCPU-minutes.", "Of these, the runs added for the analysis of the Fermi level (methods run: r²SCAN+rVV10) used 9.1 vCPU-minutes.", "A calculation may also rest on runs that weren't added for it."]}}